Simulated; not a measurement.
{"formula": "TlSi3As3", "space_group": "Pbam", "property": "electric field gradients and quadrupole couplings", "method": {"name": "r²SCAN+rVV10", "program": "dft", "known_error": "In our tests on 74 crystals, 83 quadrupole couplings of various elements lay typically 10% from the measured ones, and within 25% four times in five, though small ones can be far off."}, "notes": ["The gradients are for atoms at rest. Vzz is the tensor's principal value of largest size. A coupling is the size of eQVzz/h, for the isotope's tabulated quadrupole moment Q (Stone, IAEA, INDC(NDS)-0833, 2021). A site's number counts its element's sites in the structure's order.", "Spin–orbit coupling is left out, which can move the gradients at and beside Tl. In our tests it moved some heavy elements' by next to nothing, and Bi's in Bi₂Se₃ by over half.", "We haven't compared a gradient at Tl with measurement, so the known error doesn't cover it.", "The remaining notes are on the crystal's structure and ground state.", "With spin–orbit coupling a gap in r²SCAN+rVV10 is usually too narrow, so it needn't be nearer the real one than the gap without."], "caution": "Some of these results are doubtful; see the notes after them.", "structure": {"cell": {"a": 10.05, "b": 18.68, "c": 3.653}, "sites": [["Tl", "4g", 0.182, 0.1979, 0], ["Si", "4g", 0.1121, 0.9847, 0], ["Si", "4g", 0.1755, 0.8643, 0], ["Si", "4h", 0.0925, 0.4626, 0.5], ["As", "4g", 0.085, 0.3815, 0], ["As", "4h", 0.1046, 0.7954, 0.5], ["As", "4h", 0.2192, 0.0422, 0.5]], "relaxed_in": "r²SCAN+rVV10", "starting_structure": "a guess, made by putting other elements into another crystal's structure, and relaxing or resizing it with learned potentials"}, "values": {"sites": {"Tl": {"Vzz_1e21_V_per_m2": 11.8, "asymmetry": 0.37}, "Si1": {"Vzz_1e21_V_per_m2": -3.36, "asymmetry": 0.56}, "Si2": {"Vzz_1e21_V_per_m2": 2.4, "asymmetry": 0.55}, "Si3": {"Vzz_1e21_V_per_m2": -2.53, "asymmetry": 0.36}, "As1": {"Vzz_1e21_V_per_m2": -8.09, "asymmetry": 0.35, "Vzz_axis": "at 65° to its shortest bond (to Si)", "isotope": "75As", "quadrupole_coupling_size_MHz": 60.8, "highest_NQR_line_MHz": 31.0}, "As2": {"Vzz_1e21_V_per_m2": -11.6, "asymmetry": 0.8, "Vzz_axis": "at 89° to its shortest bond (to Si)", "isotope": "75As", "quadrupole_coupling_size_MHz": 87.1, "highest_NQR_line_MHz": 48.0}, "As3": {"Vzz_1e21_V_per_m2": -8.37, "asymmetry": 0.19, "Vzz_axis": "at 57° to its shortest bond (to Si)", "isotope": "75As", "quadrupole_coupling_size_MHz": 62.9, "highest_NQR_line_MHz": 31.7}}}, "ground_state": {"method": "r²SCAN+rVV10", "program": "dft", "energy_above_hull_meV_per_atom": 0, "magnetic_order": "none"}, "notes_on_the_results": {"notes": ["By Löwdin's projections, As1's p orbital along the axis of Vzz holds 1.31 electrons, and the two across it 1.09 each on average; As2's p orbital along the axis of Vzz holds 1.38 electrons, and the two across it 1.11 each on average; As3's p orbital along the axis of Vzz holds 1.31 electrons, and the two across it 1.11 each on average. These counts move charge from anions to cations, so they compare only between sites with like neighbours, and to about 0.03 electron. In our tests such counts followed large changes of a gradient, but not always those of about 10%.", "Where the asymmetry is near 1, Vzz's sign and axis say little.", "The remaining notes are on the crystal's structure and ground state.", "The ground state's band edges weren't searched for again with spin–orbit coupling, so its gap with that may be too wide.", "In r²SCAN+rVV10, a gap as narrow as this crystal's is often half the real one, or less."]}, "run_times": {"this_property": ["r²SCAN+rVV10 single point with electric field gradients (28 atoms, 72 k-points): 29 s on 16 vCPUs (Intel Xeon).", "r²SCAN+rVV10 single point (28 atoms, 72 k-points): 48 s on 16 vCPUs (Intel Xeon).", "Together these used 21 vCPU-minutes."]}}